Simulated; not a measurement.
{"capacitor": "A film of wurtzite Al₀.₈₆Sc₀.₁₄N (0001), 8 cation planes thick, at the polar bulk's lattice, between Ru(0001) electrodes", "model": "It's a periodic stack at 0 K, which starts as one domain with abrupt, coherent interfaces, though the search may move their outermost anions. One slab of the electrode joins the film's top to the next image's bottom, which shorts the capacitor. The cell's area is 60.9 Å², each plane has 7 of the film's cations, and the electrodes are strained onto it. The alloy is one ordered arrangement, with the same composition in every layer, and its rarer cations in zigzag chains of neighbours across the film, so its gap can differ from a random alloy's. Unless a change is named, the film starts stoichiometric, in whole bilayers. Polarisation is counted from the flat, layered form's, so it points to the metal-polar face.", "method": "Plane-wave PAW DFT in VASP 6.6.1 at 520 eV, with 4 irreducible k-points, Gaussian smearing of 0.15 eV and no spin. For each face the learned potential PET-MAD proposed structures, from a basin-hopping search of the registry and the outermost atoms' places, at one orientation of the electrode. The whole stack's atoms and its third cell vector were then relaxed in r²SCAN+rVV10, with PET-MAD proposing the steps. Every other method is a single point on that structure. A barrier is the distance from the Fermi level to the film's band edge, extrapolated to its outermost cations along the straight line of the electrostatic potential at its middle's atoms, whose slope is the field. In a polar (001) fluorite that line is fitted with a tail from each face, which falls to 31% a plane, so its field is the one that the middle would have without the faces' distortions. r²SCAN+rVV10's edges are those of a crystal that repeats the film's middle, on a Γ-centred mesh and without spin–orbit coupling. Each other method's edges are those, moved by its difference from r²SCAN+rVV10 in the bulk. r²SCAN+rVV10, PBEsol, LDA and RPBE, whose gaps are too small, are each self-consistent in the whole stack, as is TASK, whose gap is wider. The values with HSE06's edges keep r²SCAN+rVV10's potential and Fermi level in the stack. The polarisation is the Berry phase of the crystal that repeats the middle, and the displacement field adds the electrons' response to the film's field, by PBEsol's optical permittivity. A layer's offset is null where it lacks a fifth or more of the bulk's anions. A contact is a pair within 1.2 times the sum of its covalent radii, and isn't a bond where anions lie between two metals.", "known_errors": "These ideal interfaces miss our marks against measured ones, which are rough, oxidised and full of defects. Our 52 barriers with HSE06's edges are a mean of 0.6 eV (28%) off, counting three that we couldn't calculate as wholly wrong, and their changes between electrodes 0.47 eV (94%), with 71% of signs right. In GaN the Fermi level always came out too near the valence band, by up to 1.2 eV. In our own tests, HSE06 in the whole stack differed from its edges alone by a mean of 0.15 eV, and by up to 0.7 (25%). An electrode twice as thick moved two stacks' barriers by up to 0.07 eV (3%), and Quantum ESPRESSO matched VASP's PBEsol barriers to a mean of 0.01 eV (under 1%). The barriers' changes on switching also miss our mark. Eight are a mean of 0.7 eV (130%) from measured ones, which is worse than guessing no change. SrRuO₃'s screening length on BaTiO₃ is 2.1 and 3.4 times two measured ones. An electrode twice as thick moved two stacks' changes by 0.05 eV (14 and 10%). Faces of nearly the same energy can have very different barriers, and the search can miss a lower one. Between HfO₂, Hf₀.₅Zr₀.₅O₂ and ZrO₂ on one electrode, beyond the usual shift between those films, 30% of the barriers differed by over 0.25 eV (14% of their mean), and the worst by 2.5 eV, which can reverse the change on switching. So such a difference may come from the face that was found, and not from the film or electrode.", "numerical_checks": "The relaxation took 8 DFT points, and left a largest force of 0.027 eV/Å. A single point with spin ended with no moment over 0.05 µB. A finer k-mesh moves PBEsol's barriers by up to 0.001 eV (0.0% of its gap), and the voltage across the film from 0.315 to 0.314 V (by 0%).", "the_film's_bulk": {"lattice": "stress-free", "atoms_in_its_cell": 28, "that_cell's_r²SCAN+rVV10_edges_A": [8.374, 8.395, 4.972], "angles_deg": [90.0, 90.0, 120.0], "gaps_eV": {"r²SCAN+rVV10": 3.91, "PBEsol": 3.4, "LDA": 3.35, "RPBE": 3.53, "TASK": 4.55, "HSE06": 4.85}, "the_polar_phase's_r²SCAN+rVV10_polarisation_across_the_film_uC_per_cm2": 123.4, "its_PBEsol_optical_permittivity": 5.12}, "the_electrodes": {"crystal": "hcp Ru", "face": "Ru(0001)", "r²SCAN+rVV10_bulk_a_b_c_A": [2.699, 2.699, 4.255], "principal_strains_to_fit_the_film_percent": [3.7, 3.4], "atomic_planes": 6, "atoms_in_its_first_plane": {"Ru": 9}}, "on_switching": {"about": "The downward state is the upward one inverted. Each polarity has its own lowest interfaces, so these include any change in their bonding or registry, which a real electrode may not follow. The effective screening length is ε₀ times the barrier's change over the displacement field's, and is negative where that bonding outweighs the imperfect screening.", "either_electrode": {"electron_barrier_with_the_polarisation_pointing_away_less_towards_it_eV": {"r²SCAN+rVV10": -0.33, "PBEsol": -0.31, "LDA": -0.3, "RPBE": -0.32, "TASK": -0.34, "the_methods_agree_in_sign": "yes", "PBEsol_on_a_finer_k-mesh": -0.31}, "r²SCAN+rVV10_effective_screening_length_A": -0.012}}, "polarised_upwards": {"outcome": "It stays polar, with 101% of the bulk's polarisation across its middle.", "between_the_outermost_cation_planes_A": 17.48, "barriers_at_the_bottom_and_top_eV": {"HSE06's edges on r²SCAN+rVV10's line-up": {"for_electrons": [2.23, 2.55], "for_holes": [2.6, 2.28]}, "r²SCAN+rVV10": {"for_electrons": [1.9, 2.23], "for_holes": [1.99, 1.67]}, "PBEsol": {"for_electrons": [1.6, 1.92], "for_holes": [1.78, 1.47]}, "LDA": {"for_electrons": [1.56, 1.85], "for_holes": [1.78, 1.48]}, "RPBE": {"for_electrons": [1.7, 2.01], "for_holes": [1.82, 1.51]}, "TASK": {"for_electrons": [2.28, 2.63], "for_holes": [2.26, 1.91]}, "PBEsol_on_a_finer_k-mesh": {"for_electrons": [1.6, 1.92], "for_holes": [1.78, 1.47]}}, "upward_field_in_the_film_MV_per_cm": {"r²SCAN+rVV10": 1.9, "PBEsol": 1.8, "LDA": 1.7, "RPBE": 1.8, "TASK": 2.0}, "r²SCAN+rVV10_in_the_middle": {"upward_polarisation_of_its_structure_at_no_field_uC_per_cm2": 124.5, "upward_displacement_field_uC_per_cm2": 125.3, "strain_across_the_film_percent": 0.1}, "r²SCAN+rVV10_cation_planes_from_the_bottom": {"height_A": [0.0, 2.49, 4.98, 7.47, 9.95, 12.44, 14.94, 17.48], "cations'_offset_above_their_layer's_anions_A": [0.55, 0.56, 0.56, 0.56, 0.56, 0.56, 0.57, 0.6], "that_offset_in_the_bulk_A": [0.56, 0.56, 0.56, 0.56, 0.56, 0.56, 0.56, 0.56], "states_at_the_Fermi_level_per_eV_and_cation": [0.015, 0.0012, 0.00013, 2.9e-05, 0.00012, 0.00076, 0.0086, 0.042], "cations'_mean_Bader_charge_e": [2.31, 2.32, 2.32, 2.32, 2.32, 2.32, 2.32, 2.2]}, "r²SCAN+rVV10_interfaces": {"bottom": {"outermost_cations_to_the_electrode's_first_plane_A": 2.57, "that_plane's_buckling_A": 0.13, "outermost_non-metals'_heights_beyond_those_cations_A": {"N": [0.33, 0.46, 0.47, 0.59, 0.6, 0.61, 0.79]}, "contacts_from_the_film_to_the_electrode": [{"pair": "N–Ru", "per_nm2": 18.1, "shortest_and_mean_A": [2.12, 2.3]}, {"pair": "Al–Ru", "per_nm2": 16.4, "shortest_and_mean_A": [2.71, 2.9]}, {"pair": "Sc–Ru", "per_nm2": 6.6, "shortest_and_mean_A": [2.82, 3.19]}], "Bader_charge_of_the_electrode's_nearer_half_e_per_nm2": 2.57, "outermost_non-metals'_mean_Bader_charges_e": {"N": -2.01}, "search": "Of 192 structures relaxed on PET-MAD, no other was distinct and low enough to try in DFT."}, "top": {"outermost_cations_to_the_electrode's_first_plane_A": 2.43, "that_plane's_buckling_A": 0.28, "outermost_non-metals'_heights_beyond_those_cations_A": {"N": [-0.68, -0.67, -0.67, -0.66, -0.62, -0.61, -0.31]}, "contacts_from_the_film_to_the_electrode": [{"pair": "Al–Ru", "per_nm2": 19.7, "shortest_and_mean_A": [2.58, 2.8]}, {"pair": "N–Ru", "per_nm2": 1.6, "shortest_and_mean_A": [2.59, 2.59]}, {"pair": "Sc–Ru", "per_nm2": 6.6, "shortest_and_mean_A": [2.6, 3.22]}], "Bader_charge_of_the_electrode's_nearer_half_e_per_nm2": -4.99, "outermost_non-metals'_mean_Bader_charges_e": {"N": -2.3}, "search": "Of 192 structures relaxed on PET-MAD, no other was distinct and low enough to try in DFT."}}, "r²SCAN+rVV10_structure": {"formula": "N56Sc8Al48Ru54", "cell_A": [[8.374, 0.0, 0.0], [-4.201, 7.268, 0.0], [3.577, -1.452, 32.783]], "only_these_atoms_are_printed": "those from 0.7 Å inside the outermost cations' planes to 3.7 Å outside", "atoms_x_y_z_A": "Ru 1.46 4.54 -2.63; Ru 3.05 2.31 -2.62; Ru 2.92 7.21 -2.61; Ru 4.15 4.85 -2.59; Ru 0.12 2.31 -2.56; Ru 0.23 6.96 -2.55; Ru -1.42 4.68 -2.54; Ru 5.65 2.23 -2.51; Ru -2.57 7.24 -2.49; N 7.01 1.51 -0.79; N 4.17 2.42 -0.61; N 1.14 3.44 -0.60; N 3.53 5.33 -0.59; N 0.61 6.57 -0.47; N -1.78 4.53 -0.46; N 1.89 0.33 -0.33; Sc 4.09 7.23 -0.04; Al -0.63 3.14 -0.02; Al 5.30 1.03 -0.01; Al 2.39 2.12 0.00; Al 4.82 4.10 0.01; Al 1.75 5.14 0.02; Al -1.15 6.20 0.05; N 2.46 2.23 16.80; N -0.59 3.05 16.81; N -1.08 6.08 16.81; N 5.34 1.02 16.82; N 4.84 4.17 16.86; N 1.80 5.15 16.87; N 4.01 7.23 17.17; Al 0.63 6.53 17.44; Al 4.23 2.45 17.45; Al -1.73 4.44 17.46; Al 1.18 3.45 17.46; Sc 1.88 0.37 17.49; Al 7.06 1.43 17.53; Al 3.56 5.42 17.54; Ru 7.95 0.03 19.74; Ru 2.23 4.81 19.87; Ru 5.13 4.80 19.88; Ru 6.49 2.46 19.92; Ru -0.52 4.85 19.92; Ru 5.05 0.02 19.93; Ru 0.91 2.48 19.93; Ru 3.70 2.39 19.97; Ru -1.85 7.26 20.02"}}, "run_times": ["r²SCAN+rVV10 relaxation of the film's bulk crystal in VASP (28 atoms): 7,406 s on 32 vCPUs (AMD EPYC).", "r²SCAN+rVV10, PBEsol, LDA, RPBE, TASK band edges of the film's bulk crystal in VASP (28 atoms): 233 s on 32 vCPUs (AMD EPYC).", "HSE06 band edges of the film's bulk crystal in VASP (28 atoms): 884 s on 32 vCPUs (AMD EPYC).", "r²SCAN+rVV10 Berry phases and PBEsol optical permittivity of the film's bulk crystal in VASP (28 atoms): 1,209 s on 32 vCPUs (AMD EPYC).", "r²SCAN+rVV10 relaxation of an electrode's bulk crystal in VASP (2 atoms): 217 s on 16 vCPUs (AMD EPYC).", "search for an interface's structure with the learned potential PET-MAD, 2 runs (110 atoms): 589 to 690 s each on 32 vCPUs (AMD EPYC).", "first relaxation of a capacitor with the learned potential PET-MAD (166 atoms): 15 s on 8 vCPUs (Intel Xeon).", "r²SCAN+rVV10 relaxation of a capacitor in VASP, with steps from PET-MAD (166 atoms): 9,413 s on 32 vCPUs (AMD EPYC).", "r²SCAN+rVV10 single point of a capacitor in VASP, with Bader charges by critic2 (166 atoms): 1,389 s on 32 vCPUs (AMD EPYC).", "PBEsol, LDA, RPBE single points of a capacitor in VASP (166 atoms): 1,575 s on 32 vCPUs (AMD EPYC).", "PBEsol single point of a capacitor in VASP (166 atoms): 1,054 s on 32 vCPUs (AMD EPYC).", "r²SCAN+rVV10 single point of a capacitor with spin in VASP (166 atoms): 2,343 s on 32 vCPUs (AMD EPYC).", "TASK single point of a capacitor in VASP (166 atoms): 2,233 s on 32 vCPUs (AMD EPYC).", "r²SCAN+rVV10 band edges and Berry phase of a crystal that repeats the film's middle in VASP (28 atoms): 268 s on 32 vCPUs (Intel Xeon)."]}